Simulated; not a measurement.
{"formula": "BaBi2Mo4O16", "space_group": "C2/c", "property": "electric field gradients and quadrupole couplings", "method": {"name": "r²SCAN", "program": "dft", "known_error": "In our tests on 74 crystals, 83 quadrupole couplings of various elements lay typically 10% from the measured ones, and within 25% four times in five, though small ones can be far off."}, "notes": ["The gradients are for atoms at rest. Vzz is the tensor's principal value of largest size. A coupling is the size of eQVzz/h, for the isotope's tabulated quadrupole moment Q (Stone, IAEA, INDC(NDS)-0833, 2021, and for Bi arXiv:2503.19488). A site's number counts its element's sites in the structure's order. The gradients are calculated with harder PAW data than usual, which can change the gradients at elements other than Bi by about a tenth.", "Spin–orbit coupling is left out, which can move the gradients at and beside Bi. In our tests it moved some heavy elements' by next to nothing, and Bi's in Bi₂Se₃ by over half.", "The remaining notes are on the crystal's structure and ground state.", "With spin–orbit coupling a gap in r²SCAN is usually too narrow, so it needn't be nearer the real one than the gap without."], "caution": "Some of these results are doubtful; see the notes after them.", "values": {"sites": {"Ba": {"Vzz_1e21_V_per_m2": -14.2, "asymmetry": 0.65, "isotope": "137Ba", "quadrupole_coupling_size_MHz": 81.2, "highest_NQR_line_MHz": 43.4}, "Bi": {"Vzz_1e21_V_per_m2": 8.17, "asymmetry": 0.95, "Vzz_axis": "at 88° to its shortest bond (to O)", "isotope": "209Bi", "quadrupole_coupling_size_MHz": 83.3, "highest_NQR_line_MHz": 12.8}, "Mo1": {"Vzz_1e21_V_per_m2": 3.5, "asymmetry": 0.35, "isotope": "95Mo", "quadrupole_coupling_size_MHz": 1.86, "highest_NQR_line_MHz": 0.546}, "Mo2": {"Vzz_1e21_V_per_m2": 5.72, "asymmetry": 0.94, "isotope": "95Mo", "quadrupole_coupling_size_MHz": 3.04, "highest_NQR_line_MHz": 0.814}, "O1": {"Vzz_1e21_V_per_m2": 1.08, "asymmetry": 0.99, "isotope": "17O", "quadrupole_coupling_size_MHz": 0.67, "highest_NQR_line_MHz": 0.178}, "O2": {"Vzz_1e21_V_per_m2": -2.17, "asymmetry": 0.83, "isotope": "17O", "quadrupole_coupling_size_MHz": 1.34, "highest_NQR_line_MHz": 0.365}, "O3": {"Vzz_1e21_V_per_m2": 3.66, "asymmetry": 0.96, "isotope": "17O", "quadrupole_coupling_size_MHz": 2.26, "highest_NQR_line_MHz": 0.603}, "O4": {"Vzz_1e21_V_per_m2": 3.59, "asymmetry": 0.81, "isotope": "17O", "quadrupole_coupling_size_MHz": 2.22, "highest_NQR_line_MHz": 0.606}, "O5": {"Vzz_1e21_V_per_m2": -1.97, "asymmetry": 0.69, "isotope": "17O", "quadrupole_coupling_size_MHz": 1.22, "highest_NQR_line_MHz": 0.339}, "O6": {"Vzz_1e21_V_per_m2": 4.87, "asymmetry": 0.7, "isotope": "17O", "quadrupole_coupling_size_MHz": 3.01, "highest_NQR_line_MHz": 0.838}, "O7": {"Vzz_1e21_V_per_m2": -4.1, "asymmetry": 0.41, "isotope": "17O", "quadrupole_coupling_size_MHz": 2.54, "highest_NQR_line_MHz": 0.739}, "O8": {"Vzz_1e21_V_per_m2": 4.44, "asymmetry": 0.42, "isotope": "17O", "quadrupole_coupling_size_MHz": 2.75, "highest_NQR_line_MHz": 0.799}}}, "structure": {"cell": {"a": 5.324, "b": 12.87, "c": 19.54, "beta": 91.58}, "sites": [["Ba", "4e", 0, 0.0291, 0.25], ["Bi", "8f", 0.0023, 0.1489, 0.4615], ["Mo", "8f", 0.003, 0.2609, 0.8483], ["Mo", "8f", 0.0185, 0.4415, 0.0915], ["O", "8f", 0.1173, 0.4178, 0.3317], ["O", "8f", 0.1197, 0.1419, 0.8232], ["O", "8f", 0.1501, 0.3279, 0.049], ["O", "8f", 0.1645, 0.246, 0.5715], ["O", "8f", 0.2082, 0.307, 0.713], ["O", "8f", 0.2366, 0.149, 0.1368], ["O", "8f", 0.2351, 0.4856, 0.4641], ["O", "8f", 0.2455, 0.4578, 0.6063]], "relaxed_in": "r²SCAN", "starting_structure": "a calculated one from the Materials Project"}, "ground_state": {"method": "r²SCAN", "program": "dft", "energy_above_hull_meV_per_atom": 0, "magnetic_order": "none"}, "notes_on_the_results": {"notes": ["By Löwdin's projections, Bi's p orbital along the axis of Vzz holds 0.48 electrons, and the two across it 0.49 each on average. These counts move charge from anions to cations, so they compare only between sites with like neighbours, and to about 0.03 electron. In our tests an imbalance of under 0.2 electron followed the gradient poorly.", "Where the asymmetry is near 1, Vzz's sign and axis say little.", "The remaining notes are on the crystal's structure and ground state.", "The ground state's band edges weren't searched for again with spin–orbit coupling, so its gap with that may be too wide.", "Without spin–orbit coupling, a wide gap in r²SCAN of an oxide of Bi is typically within about 10% of the measured edge of absorption."]}, "run_times": {"this_property": ["r²SCAN single point with electric field gradients (46 atoms, 54 k-points, 800 eV cutoff): 91 s on 16 vCPUs (AMD EPYC).", "r²SCAN single point (46 atoms, 54 k-points): 47 s on 16 vCPUs (AMD EPYC).", "Together these used 37 vCPU-minutes."]}}